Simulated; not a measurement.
{"step": "SiCl2SiCl3* → SiCl3* + SiCl2*", "face": "C49-TiSi₂(021)", "about": "Part of a network of reactions for the thermal atomic layer deposition of TiSi2 on itself. The slab was cut from the crystal at rev-vdW-DF2's lattice (a = 3.537, b = 13.585, c = 3.572 Å), and is 8.6 Å thick, with its lowest 56% of atoms held and Si outermost. In rev-vdW-DF2 it had the lowest surface energy, by only 0.1%, of 34 endings of 9 low-index faces that aren't polar, each in its smallest cell, at chemical potentials midway between those of the film's equilibria with its two neighbouring solids. In rev-vdW-DF2's tests of this slab with Cl, CO and an adatom, a finer k-mesh than the energies' moved an energy of adsorption by up to 0.010 eV (0.7%), a wider cell (where the site was the same) by 0.01 eV (0.8%), and more held layers by 0.04 eV (3.3%), where the percentages are of those energies' mean size. By rev-vdW-DF2's static energies this ending would take up more Si even at the film's Si-poor limit, so a lone fragment here binds to a face that would probably be partly covered. The solid TiSi2 of a cycle's reactions is the usual form, against which this one's static energy is -0.015 eV an atom in rev-vdW-DF2. The film is taken to be this form of the crystal, though it may grow in another, or be amorphous.", "method": "Plane-wave PAW DFT in our DFT code. rev-vdW-DF2 made the structures and vibrations, from starts that learned potentials proposed, and r²SCAN+rVV10, optB88-vdW and RPBE are single points on those structures. optB88-vdW is close kin to rev-vdW-DF2, so their agreement shows little, and RPBE has no dispersion, so it binds large fragments too weakly. A star marks what is adsorbed. Each fragment is alone in its cell on a clean face, where a film that grows is crowded and rough. Energies are electronic, with no zero-point energy unless they say so. The slab is Ti30Si60, with its lowest 50 atoms held, in a cell of 1.36 nm² by 27.5 Å, with a dipole correction. Its k-mesh is 2×2 shifted for structures and 3×3 for energies, which are extrapolated from a Gaussian smearing of 0.2 eV. Each energy had a search for lower electronic states. rev-vdW-DF2's also tested for a magnet, and the other methods have spin only where it found one. Wavenumbers are with the slab held still, so by the reduced mass the stretch of a bond to one of its atoms is too low, by up to about half where that atom is much the lighter. Reactants and products are each at their lowest found, and apart, from runs that aren't among those timed here. Atoms count as bonded within 1.22 times the sum of their covalent radii plus 0.1 Å, and hollows of different stacking aren't told apart.", "search": "The learned potential PET-MAD began 18 scans and 40 guesses with the bonds half made, and refined the lowest, which it also tried at 24 other places. Another learned potential climbed from 32 copies of the lowest tops. DFT tried 4 of the lowest paths, and a lower one may exist. Moves between sites and conformers are taken to be faster than the step. One calculator jumped between all these structures, which is the likely cause of any warning on its trajectory's energy.", "known_errors": ["Against 15 barriers of small molecules on Ru, Rh, Ir and NiAl, derived from measurements (three are those of functionals that match molecular beams, one of them RPBE), the mean absolute error was 0.41 eV (46% of the mean size) in rev-vdW-DF2, 0.50 (55%) in r²SCAN+rVV10, 0.35 (39%) in optB88-vdW and 0.16 (18%) in RPBE. On average rev-vdW-DF2 put the 7 from the gas 0.56 eV (77%) too low, the 5 splittings on the surface 0.29 eV (31%) too low and the 3 recombinations 0.28 eV (22%) too high. In rev-vdW-DF2, 29 differences between them of over 0.2 eV (0.87 on average) were 58% off, and 86% had the right sign. So rev-vdW-DF2 missed our pass mark (0.2 eV and 25%, with differences under 50% off and 85% right in sign). RPBE met it. Trends between faces are barely tested. No measured case had a halogen, a precursor or a large ligand, or was on Mo or a silicide.", "A random 162 steps were searched again on PET-MAD alone, about three times as hard and from another seed. In rev-vdW-DF2 its top was over 0.1 eV lower (about 14% of a typical barrier) in 24, and that much higher in 11. Only 10 of the lower ones were converged saddles that lead to the products, and those were at most 0.5 eV lower.", "As a test of the program alone, VASP made r²SCAN+rVV10 single points on the same structures for 1099 steps of smaller fragments without spin. Its barriers differed from our DFT code's by a mean 0.004 eV (0.6% of their mean size), and by at most 0.03."], "outcome": "The top is a saddle that was converged on DFT's forces, with a negative curvature along its mode. DFT relaxations from its two sides gave the structures before and after it. Those could stop at 0.05 eV/Å, so either may be a shelf and no true minimum.", "top_above_the_reactants_eV": {"rev-vdW-DF2": 0.55, "r²SCAN+rVV10": 0.75, "optB88-vdW": 0.65, "RPBE": 0.75, "range": "0.20 eV, 30% of their mean size (0.20 eV without RPBE)"}, "reaction_energy_eV": {"rev-vdW-DF2": -0.61, "r²SCAN+rVV10": -0.71, "optB88-vdW": -0.51, "RPBE": -0.48, "range": "0.23 eV, 40% of their mean size (0.20 eV without RPBE)", "signs": "agree"}, "rates": {"about": "By transition-state theory, at kT/h over the highest in free energy of the top and the two sides, with no tunnelling, diffusion or count of equivalent paths. Where two fragments meet, a constant is per site, and is to be multiplied by both coverages. The adsorbate's atoms vibrate harmonically on a rigid slab, with imaginary modes and those under 50 cm⁻¹ raised to that, which understates the entropy of what is loosely bound.", "°C": [200, 300, 400], "forward": {"rev-vdW-DF2_zero_point_change_to_the_top_eV": -0.03, "rev-vdW-DF2_prefactor_over_the_top_at_300_°C_per_s": "3.2e+12", "log10_rate_constant_per_s": {"rev-vdW-DF2": [6.9, 7.9, 8.6], "r²SCAN+rVV10": [4.9, 6.2, 7.2], "optB88-vdW": [5.9, 7.1, 8.0], "RPBE": [4.8, 6.2, 7.2], "range": [2.1, 1.7, 1.4], "range_without_RPBE": [2.0, 1.7, 1.4]}}, "backward": {"rev-vdW-DF2_zero_point_change_to_the_top_eV": -0.02, "rev-vdW-DF2_prefactor_over_the_top_at_300_°C_per_s": "2.5e+12", "log10_rate_constant_per_s": {"rev-vdW-DF2": [0.2, 2.4, 3.9], "r²SCAN+rVV10": [-2.9, -0.2, 1.7], "optB88-vdW": [0.3, 2.4, 3.9], "RPBE": [-0.5, 1.8, 3.4], "range": [3.2, 2.6, 2.2], "range_without_RPBE": [3.2, 2.6, 2.2]}}}, "in_rev-vdW-DF2": {"apart": {"SiCl2SiCl3*": "Si to 1 Si", "SiCl3*": "Si to 1 Si", "SiCl2*": "Si to 2 Si"}, "along_the_path": {"before": {"eV_against_the_top_on_the_structures_mesh": -0.39, "parting_Si2–Si4_Å": 2.38, "bonded": "Si to 1 Si and 1 Ti"}, "top": {"eV_against_the_top_on_the_structures_mesh": 0.0, "parting_Si2–Si4_Å": 2.71, "bonded": "Si to 1 Si and 1 Ti; Si to 1 Si"}, "after": {"eV_against_the_top_on_the_structures_mesh": -0.63, "parting_Si2–Si4_Å": 4.07, "bonded": "Si to 1 Si and 1 Ti; Si to 1 Si"}}, "at_the_top": {"bonds_to_the_slab_Å": {"Si2–Ti(s)": [2.59], "Si2–Si(s)": [2.65], "Si4–Si(s)": [2.67]}, "own_bonds_Å": {"Cl1–Si2": 2.11, "Si2–Cl3": 2.11, "Si2–Si4": 2.71, "Si4–Cl5": 2.07, "Si4–Cl6": 2.1, "Si4–Cl7": 2.1}, "bader_charge_e": -0.56, "bader_charges_e": {"Cl1": -0.73, "Si2": 1.19, "Cl3": -0.72, "Si4": 1.86, "Cl5": -0.7, "Cl6": -0.73, "Cl7": -0.73}, "work_function_eV": {"clean": 4.95, "with_it": 5.6}, "d_band_centre_of_the_bonded_atoms_when_clean_eV": 1.01, "largest_move_of_a_slab_atom_Å": 0.14, "wavenumbers_cm-1": "79i 24 32 37 44 79 83 102 108 120 124 140 175 183 204 243 422 450 467 483 511", "structure_Å": "Cl1 0.00 0.00 2.42; Si2 1.89 -0.17 1.49; Cl3 2.91 -1.49 2.77; Si4 2.73 2.10 2.70; Cl5 2.36 1.48 4.65; Cl6 4.82 2.20 2.56; Cl7 2.05 4.09 2.78; Ti(s) 2.38 -0.26 -1.05; Si(s) 2.15 2.07 0.09"}}, "run_times": ["a search for a fragment's poses with the learned potential PET-MAD (97 atoms): 630 s on 16 vCPUs (Intel Xeon).", "a search for a step's saddles with the learned potential PET-MAD (97 atoms): 2,187 s on 16 vCPUs (AMD EPYC).", "rev-vdW-DF2 search for a saddle and its ends in our DFT code, with the learned potential PET-MAD choosing the steps, 2 runs (97 atoms): 704 to 3,857 s each on 16 vCPUs (AMD EPYC, Intel Xeon).", "rev-vdW-DF2 relaxation of a slab in our DFT code (90 atoms): 52 s on 16 vCPUs (Intel Xeon).", "rev-vdW-DF2 single point on a slab in our DFT code, with a search for lower electronic states, 3 runs (90 to 97 atoms): 22 to 345 s each on 16 vCPUs (AMD EPYC, Intel Xeon).", "r²SCAN+rVV10 single point on a slab in our DFT code, with a search for lower electronic states, 2 runs (90 to 97 atoms): 124 to 164 s each on 16 vCPUs (AMD EPYC).", "optB88-vdW single point on a slab in our DFT code, with a search for lower electronic states, 2 runs (90 to 97 atoms): 68 to 160 s each on 16 vCPUs (Intel Xeon).", "RPBE single point on a slab in our DFT code, with a search for lower electronic states, 2 runs (90 to 97 atoms): 38 to 114 s each on 16 vCPUs (AMD EPYC, Intel Xeon).", "searches for saddles and their ends with a learned potential, and not DFT (97 atoms): 23 s on one shared H100.", "rev-vdW-DF2 force constants of an adsorbate by finite differences in our DFT code, 2 runs (97 atoms): 650 to 818 s each on 16 vCPUs (AMD EPYC, Intel Xeon)."]}